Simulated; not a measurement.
{"material": "Zr₅Si₃ on ZnSe(001)", "family": "semiconductors under one contact", "design": {"semiconductor": "ZnSe", "face": "(001)", "contact": "Zr5Si3"}, "name": "Zr₅Si₃ on ZnSe(001)", "semiconductor": "ZnSe", "semiconductor_face": "(001)", "contact": "Zr5Si3", "contact_structure": "Mn₅Si₃ type", "contact_space_group": "P6_3/mcm", "spin": "none, so any magnetic order is left out", "terminating_element": null, "segregated_element": null, "method": "Periodic cells of alternating semiconductor and contact, each with two interfaces and its own orientation of the contact, which takes the strain. The learned potential PET-MAD chose each cell's endings and arrangement. Our DFT code then relaxed all but the semiconductor's middle in r²SCAN (PAW, 480 eV). A barrier joins r²SCAN's Fermi level to the bulk's HSE06 band edges through the electrostatic potential in that middle, with spin–orbit coupling in the valence edge. It and the interface energy are means of the cell's two interfaces. The interface energy is against the bulk semiconductor and the strained contact, whose strain energy is the learned potential's, at the chemical potentials given, which are in the middle of any range that is left free, and against the pure element for any added atoms. That with no reservoir has each cell at the potentials that favour it least, of those that the two crystals allow. A relaxation has settled once its forces are under 0.12 eV/Å and the next step promises under 0.03 eV, or once they are under 0.35 eV/Å and two steps have gained under 0.03 eV.", "check_against_measurements": {"summary": "The calculated electron barriers were compared with 84 published values, for cleanly laid metals and a few silicides on 16 semiconductors, and their difference between two semiconductors under one contact was 0.42 eV off (root mean square), or 0.38 eV without two partly finished cases. Diamond, SiC, GaN and ZnO were then set aside, as their barriers had been 0.6 to 1.2 eV off in separate checks of changing the contact, and on the other eleven it was 0.30 eV off, against 0.58 eV for predicting none, with barriers that were 0.16 eV too low on average, and nearly 0.4 eV on ZnS, ZnTe and CdTe. The difference between two contacts on one III–V crystal was worse than predicting none, and so was that between two nitrides or other such compounds on Si or Ge. On Ge, counting a later comparison, six of the seven contacts that were calculated under 0.35 eV measure 0.49 to 0.60. The ordered alloys, InAs, GaSb, AlSb, AlP, BP, BAs, BeTe, CdSe, the polar faces of CdS, compound contacts on any of these but Si and Ge, hole barriers, interface energies and the effect of changing the face are unchecked.", "properties": {"electron barrier": {"bar": "missed, with an error in a change of 0.42 eV, against a bar of 0.40 and 1.50 for predicting no change, once two partly finished cases are counted", "least_change_taken_as_resolved": "0.45 eV"}}, "failed": {"a barrier's change between two contacts on one III–V crystal": "an error in a change of 0.22 eV, against a bar of 0.40 and 0.17 for predicting no change", "a barrier's change between two nitrides or other such compounds on Si or Ge": "an error in a change of 0.36 eV, against a bar of 0.40 and 0.26 for predicting no change"}}, "notes": ["with one cell, the barrier is that of the arrangement found, and another search could give a different one", "every interface is clean and at 0 K; the search lets the outer 3 to 4 Å of each crystal mix, which for a reactive metal can take up most or all of the contact, as that may be only 11 Å thick", "the search is short and can miss the lowest arrangement, and the barriers have no image lowering or band bending", "the k-mesh is shifted to leave out the zone's centre, so states at a band's very edge aren't sampled; a negative barrier means that the Fermi level lies in the band, and its size is rough", "VASP supplied the band edges' small steps from the k-mesh to the true extrema, and the spin–orbit shift"], "caution": "Some of these results are doubtful; see the notes after them.", "electron_barrier_eV": 0.86, "hole_barrier_eV": 1.43, "hse06_band_gap_eV": 2.29, "interface_energy_J_per_m2": 0.14, "interface_energy_with_no_reservoir_J_per_m2": 1.29, "values_are": "means over the cells", "cells_without_a_result": 0, "barrier_standard_error_eV": 0.33, "barrier_standard_error_is": "from the difference between a cell's two interfaces", "chemical_potentials_against_the_elements_eV": {"Zn": -0.85, "Se": -0.85, "Zr": -0.7, "Si": -1.17}, "cells": [{"contact_face": "(10-10)", "contact_strains_percent": [6.3, 1.7], "area_angstrom2": 96.3, "formula": "Se56Si24Zn48Zr50", "electron_barrier_eV": 0.86, "hole_barrier_eV": 1.43, "interface_energy_J_per_m2": 0.14, "rough_electron_barriers_at_the_semiconductors_upper_and_lower_faces_from_the_field_in_its_middle_eV": [1.18, 0.53], "k_mesh": [6, 2, 1], "largest_force_eV_per_angstrom": 0.098, "relaxation_settled": true, "thickest_mixed_layer_angstrom": 0.2, "contact_atoms": 74, "contact_atoms_over_3.6_angstrom_from_the_semiconductors": 52, "structure_from_the_learned_potential": {"lattice_angstrom": [[4.007, 4.007, 0.0], [-12.022, 12.022, 0.0], [-0.394, 2.866, 40.807]], "species": ["Zr", "Zr", "Zr", "Zr", "Si", "Si", "Si", "Si", "Si", "Si", "Si", "Si", "Zr", "Zr", "Zr", "Zr", "Zr", "Zr", "Zr", "Zr", "Se", "Zr", "Se", "Zr", "Se", "Se", "Se", "Se", "Zn", "Zn", "Zn", "Zn", "Zn", "Zn", "Se", "Se", "Se", "Se", "Se", "Se", "Zn", "Zn", "Zn", "Zn", "Zn", "Zn", "Se", "Se", "Se", "Se", "Se", "Se", "Zn", "Zn", "Zn", "Zn", "Zn", "Zn", "Se", "Se", "Se", "Se", "Se", "Se", "Zn", "Zn", "Zn", "Zn", "Zn", "Zn", "Se", "Se", "Se", "Se", "Se", "Se", "Zn", "Zn", "Zn", "Zn", "Zn", "Zn", "Se", "Se", "Se", "Se", "Se", "Se", "Zn", "Zn", "Zn", "Zn", "Zn", "Zn", "Se", "Se", "Se", "Se", "Se", "Se", "Zn", "Zn", "Zn", "Zn", "Zn", "Zn", "Se", "Se", "Se", "Se", "Se", "Se", "Zn", "Zn", "Zn", "Zn", "Zn", "Se", "Zn", "Se", "Se", "Se", "Se", "Se", "Se", "Se", "Zr", "Zr", "Zr", "Zr", "Zr", "Zr", "Zr", "Zr", "Si", "Si", "Si", "Si", "Zr", "Zr", "Zr", "Zr", "Zr", "Zr", "Zr", "Zr", "Zr", "Zr", "Zr", "Zr", "Si", "Si", "Si", "Si", "Si", "Si", "Si", "Si", "Zr", "Zr", "Zr", "Zr", "Zr", "Zr", "Zr", "Zr", "Si", "Si", "Zr", "Zr", "Si", "Si", "Zr", "Zr", "Zr", "Zr", "Zr", "Zr"], "cartesian_positions_angstrom": [[-2.199, 7.817, -16.18], [-8.153, 13.829, -16.15], [-4.187, 5.798, -16.166], [-10.152, 11.823, -16.146], [-1.318, 5.007, -15.858], [3.057, 4.651, -15.842], [-3.044, 10.611, -15.719], [-7.381, 10.916, -15.705], [0.022, 7.603, -14.382], [-6.01, 13.578, -14.298], [1.688, 2.065, -14.32], [-4.428, 7.922, -14.284], [-1.118, 2.85, -14.073], [0.902, 4.85, -14.058], [-5.226, 10.722, -13.882], [-7.273, 8.726, -13.764], [-2.361, 6.105, -13.475], [-7.834, 15.67, -13.414], [-8.443, 12.172, -13.363], [-1.886, 9.448, -13.366], [-0.796, 4.541, -11.854], [0.5, 7.155, -11.8], [2.669, 5.287, -11.766], [1.388, 2.764, -11.707], [-3.756, 10.592, -11.592], [-7.857, 10.223, -11.499], [-7.97, 13.939, -11.307], [-4.056, 5.738, -11.307], [-10.228, 12.129, -11.038], [-5.843, 10.101, -10.107], [-5.988, 6.111, -9.845], [-5.858, 13.822, -9.818], [-1.114, 6.146, -9.602], [1.366, 5.985, -9.344], [1.884, 3.757, -8.633], [-5.942, 8.151, -8.588], [-10.031, 11.922, -8.571], [-2.056, 8.131, -8.475], [-5.923, 11.9, -8.474], [-1.964, 4.12, -8.382], [3.902, 3.923, -7.216], [-8.012, 12.01, -7.127], [-7.916, 8.053, -7.078], [-4.026, 4.103, -7.037], [-4.023, 8.073, -7.047], [0.05, 3.926, -7.009], [-8.009, 10.036, -5.684], [-8.018, 13.997, -5.715], [-4.02, 6.083, -5.646], [-3.996, 10.071, -5.665], [-0.009, 1.888, -5.694], [0.006, 6.027, -5.693], [-2.004, 10.018, -4.25], [-6.011, 10.018, -4.25], [2.004, 6.011, -4.25], [-2.004, 6.011, -4.25], [-6.011, 14.025, -4.25], [2.004, 2.004, -4.25], [-6.011, 8.014, -2.834], [-6.011, 12.022, -2.834], [-2.004, 4.007, -2.834], [-2.004, 8.014, -2.834], [-10.018, 12.022, -2.834], [2.004, 4.007, -2.834], [0.0, 8.014, -1.417], [-4.007, 8.014, -1.417], [4.007, 4.007, -1.417], [0.0, 4.007, -1.417], [-4.007, 12.022, -1.417], [-8.014, 12.022, -1.417], [-4.007, 6.011, 0.0], [-4.007, 10.018, 0.0], [0.0, 2.004, 0.0], [0.0, 6.011, 0.0], [-8.014, 10.018, 0.0], [-8.014, 14.025, 0.0], [2.004, 6.011, 1.417], [-2.004, 6.011, 1.417], [-6.011, 14.025, 1.417], [2.004, 2.004, 1.417], [-2.004, 10.018, 1.417], [-6.011, 10.018, 1.417], [-2.004, 4.007, 2.834], [-2.004, 8.014, 2.834], [-10.018, 12.022, 2.834], [2.004, 4.007, 2.834], [-6.011, 8.014, 2.834], [-6.011, 12.022, 2.834], [4.007, 4.007, 4.25], [0.0, 4.007, 4.25], [-4.007, 12.022, 4.25], [-8.014, 12.022, 4.25], [0.0, 8.014, 4.25], [-4.007, 8.014, 4.25], [0.02, 1.996, 5.696], [0.052, 5.997, 5.673], [-8.029, 10.014, 5.683], [-8.022, 14.017, 5.68], [-3.992, 6.011, 5.65], [-4.056, 10.041, 5.631], [-1.941, 5.975, 7.071], [-6.042, 6.077, 6.976], [-10.043, 10.05, 7.076], [-6.017, 9.969, 7.066], [2.045, 5.938, 7.184], [2.019, 2.083, 7.152], [-2.146, 8.061, 8.294], [-2.1, 4.009, 8.577], [-6.092, 12.001, 8.517], [1.887, 3.99, 8.609], [-9.956, 11.983, 8.585], [-5.905, 8.008, 8.52], [-4.244, 4.684, 9.645], [-7.995, 8.336, 9.49], [-0.077, 0.124, 9.768], [-8.023, 12.022, 10.049], [-3.762, 7.004, 9.89], [0.112, 2.182, 10.986], [-1.667, 3.812, 11.039], [-7.709, 9.799, 11.439], [-7.723, 13.949, 11.554], [-1.7, 7.77, 11.688], [1.209, 4.906, 12.975], [-4.712, 10.87, 13.005], [-4.576, 6.696, 13.102], [-10.43, 12.506, 13.224], [-9.653, 9.742, 13.414], [-7.66, 11.764, 13.427], [-3.6, 3.704, 13.424], [-1.606, 5.692, 13.43], [-0.423, 2.496, 13.56], [-6.474, 8.613, 13.793], [-8.837, 14.9, 13.968], [-2.798, 8.928, 13.931], [-1.821, 3.912, 15.56], [-7.893, 9.999, 15.597], [-7.307, 13.407, 15.641], [-1.288, 7.4, 15.599], [0.851, 5.25, 15.633], [-5.218, 11.316, 15.636], [-3.966, 6.059, 15.642], [-9.982, 12.072, 15.756], [-6.338, 8.43, 17.258], [-0.284, 2.382, 17.27], [-2.822, 8.922, 17.287], [3.198, 2.903, 17.342], [-1.553, 5.652, 17.843], [-7.574, 11.673, 17.901], [-3.556, 3.649, 17.847], [-9.579, 9.667, 17.901], [-4.408, 6.499, 18.247], [-10.407, 12.506, 18.331], [-4.747, 10.845, 18.245], [1.279, 4.826, 18.259], [-7.401, 9.49, 19.749], [-1.379, 3.477, 19.711], [-1.733, 7.835, 19.709], [-7.743, 13.847, 19.779], [-4.581, 8.674, 20.095], [1.447, 2.66, 20.133], [-6.586, 6.67, 20.098], [-0.556, 0.655, 20.132], [-3.318, 5.412, 20.66], [-9.317, 11.409, 20.724], [-5.828, 11.923, 20.699], [0.191, 5.919, 20.681], [-4.296, 10.372, 22.375], [1.764, 4.365, 22.382], [-7.002, 9.072, 22.402], [-0.936, 3.058, 22.352], [-4.876, 6.973, 22.354], [1.164, 0.94, 22.402], [-2.176, 8.282, 22.334], [-8.165, 14.256, 22.425], [-9.334, 11.379, 24.108], [-3.284, 5.418, 23.998], [-5.867, 11.897, 24.11], [0.219, 5.951, 24.023]]}, "structure_relaxed_in_r2scan": {"lattice_angstrom": [[4.007, 4.007, 0.0], [-12.022, 12.022, 0.0], [-0.37, 2.872, 40.759]], "species": ["Zr", "Zr", "Zr", "Zr", "Si", "Si", "Si", "Si", "Si", "Si", "Si", "Si", "Zr", "Zr", "Zr", "Zr", "Zr", "Zr", "Zr", "Zr", "Se", "Zr", "Se", "Zr", "Se", "Se", "Se", "Se", "Zn", "Zn", "Zn", "Zn", "Zn", "Zn", "Se", "Se", "Se", "Se", "Se", "Se", "Zn", "Zn", "Zn", "Zn", "Zn", "Zn", "Se", "Se", "Se", "Se", "Se", "Se", "Zn", "Zn", "Zn", "Zn", "Zn", "Zn", "Se", "Se", "Se", "Se", "Se", "Se", "Zn", "Zn", "Zn", "Zn", "Zn", "Zn", "Se", "Se", "Se", "Se", "Se", "Se", "Zn", "Zn", "Zn", "Zn", "Zn", "Zn", "Se", "Se", "Se", "Se", "Se", "Se", "Zn", "Zn", "Zn", "Zn", "Zn", "Zn", "Se", "Se", "Se", "Se", "Se", "Se", "Zn", "Zn", "Zn", "Zn", "Zn", "Zn", "Se", "Se", "Se", "Se", "Se", "Se", "Zn", "Zn", "Zn", "Zn", "Zn", "Se", "Zn", "Se", "Se", "Se", "Se", "Se", "Se", "Se", "Zr", "Zr", "Zr", "Zr", "Zr", "Zr", "Zr", "Zr", "Si", "Si", "Si", "Si", "Zr", "Zr", "Zr", "Zr", "Zr", "Zr", "Zr", "Zr", "Zr", "Zr", "Zr", "Zr", "Si", "Si", "Si", "Si", "Si", "Si", "Si", "Si", "Zr", "Zr", "Zr", "Zr", "Zr", "Zr", "Zr", "Zr", "Si", "Si", "Zr", "Zr", "Si", "Si", "Zr", "Zr", "Zr", "Zr", "Zr", "Zr"], "cartesian_positions_angstrom": [[-2.23, 7.799, -16.153], [-8.166, 13.814, -16.13], [-4.23, 5.793, -16.162], [-10.155, 11.802, -16.124], [-1.356, 5.025, -15.848], [3.079, 4.62, -15.834], [-3.066, 10.579, -15.679], [-7.396, 10.914, -15.676], [0.021, 7.589, -14.41], [-6.031, 13.527, -14.324], [1.691, 2.086, -14.317], [-4.51, 7.904, -14.332], [-1.121, 2.843, -14.097], [0.906, 4.84, -14.069], [-5.265, 10.715, -13.805], [-7.311, 8.716, -13.727], [-2.395, 6.122, -13.459], [-7.863, 15.672, -13.402], [-8.458, 12.203, -13.353], [-1.889, 9.404, -13.32], [-0.779, 4.565, -11.893], [0.512, 7.157, -11.83], [2.704, 5.339, -11.731], [1.378, 2.794, -11.724], [-3.737, 10.568, -11.548], [-7.834, 10.25, -11.473], [-7.995, 13.962, -11.254], [-4.064, 5.718, -11.287], [-10.217, 12.118, -11.042], [-5.808, 10.1, -10.099], [-5.953, 6.095, -9.811], [-5.84, 13.824, -9.812], [-1.155, 6.187, -9.672], [1.322, 5.959, -9.351], [1.886, 3.751, -8.619], [-5.94, 8.152, -8.567], [-10.031, 11.94, -8.575], [-2.057, 8.123, -8.437], [-5.919, 11.903, -8.46], [-1.972, 4.122, -8.428], [3.895, 3.93, -7.224], [-8.024, 12.024, -7.128], [-7.915, 8.057, -7.069], [-4.007, 4.094, -7.052], [-4.024, 8.065, -7.031], [0.028, 3.92, -7.029], [-8.008, 10.043, -5.678], [-8.017, 14.005, -5.705], [-4.016, 6.07, -5.639], [-3.996, 10.071, -5.655], [-0.01, 1.893, -5.687], [0.007, 6.022, -5.688], [-2.004, 10.018, -4.25], [-6.011, 10.018, -4.25], [2.004, 6.011, -4.25], [-2.004, 6.011, -4.25], [-6.011, 14.025, -4.25], [2.004, 2.004, -4.25], [-6.011, 8.014, -2.834], [-6.011, 12.022, -2.834], [-2.004, 4.007, -2.834], [-2.004, 8.014, -2.834], [-10.018, 12.022, -2.834], [2.004, 4.007, -2.834], [0.0, 8.014, -1.417], [-4.007, 8.014, -1.417], [4.007, 4.007, -1.417], [0.0, 4.007, -1.417], [-4.007, 12.022, -1.417], [-8.014, 12.022, -1.417], [-4.007, 6.011, 0.0], [-4.007, 10.018, 0.0], [0.0, 2.004, 0.0], [0.0, 6.011, 0.0], [-8.014, 10.018, 0.0], [-8.014, 14.025, 0.0], [2.004, 6.011, 1.417], [-2.004, 6.011, 1.417], [-6.011, 14.025, 1.417], [2.004, 2.004, 1.417], [-2.004, 10.018, 1.417], [-6.011, 10.018, 1.417], [-2.004, 4.007, 2.834], [-2.004, 8.014, 2.834], [-10.018, 12.022, 2.834], [2.004, 4.007, 2.834], [-6.011, 8.014, 2.834], [-6.011, 12.022, 2.834], [4.007, 4.007, 4.25], [0.0, 4.007, 4.25], [-4.007, 12.022, 4.25], [-8.014, 12.022, 4.25], [0.0, 8.014, 4.25], [-4.007, 8.014, 4.25], [0.02, 1.994, 5.684], [0.051, 5.994, 5.668], [-8.02, 10.013, 5.674], [-8.016, 14.017, 5.672], [-3.981, 6.012, 5.643], [-4.037, 10.042, 5.636], [-1.937, 5.957, 7.089], [-6.021, 6.073, 7.0], [-10.036, 10.042, 7.072], [-6.004, 9.974, 7.072], [2.048, 5.923, 7.186], [2.017, 2.068, 7.144], [-2.08, 8.047, 8.31], [-2.108, 3.976, 8.575], [-6.094, 12.008, 8.525], [1.884, 3.971, 8.585], [-9.949, 11.977, 8.569], [-5.886, 8.016, 8.525], [-4.222, 4.74, 9.725], [-7.987, 8.359, 9.482], [-0.08, 0.066, 9.765], [-8.033, 12.047, 10.077], [-3.71, 7.031, 9.869], [0.099, 2.17, 10.926], [-1.703, 3.774, 11.01], [-7.717, 9.802, 11.438], [-7.803, 14.016, 11.556], [-1.79, 7.825, 11.738], [1.197, 4.899, 13.011], [-4.758, 10.887, 13.022], [-4.64, 6.72, 13.15], [-10.482, 12.556, 13.285], [-9.687, 9.778, 13.406], [-7.677, 11.799, 13.417], [-3.601, 3.696, 13.389], [-1.594, 5.685, 13.407], [-0.432, 2.482, 13.46], [-6.497, 8.631, 13.778], [-8.89, 14.959, 14.037], [-2.854, 8.978, 13.949], [-1.824, 3.901, 15.526], [-7.91, 10.021, 15.596], [-7.304, 13.398, 15.665], [-1.315, 7.421, 15.586], [0.831, 5.264, 15.636], [-5.219, 11.33, 15.641], [-3.943, 6.037, 15.611], [-9.98, 12.074, 15.778], [-6.316, 8.417, 17.193], [-0.26, 2.356, 17.221], [-2.852, 8.956, 17.248], [3.18, 2.911, 17.326], [-1.542, 5.642, 17.785], [-7.573, 11.672, 17.902], [-3.548, 3.636, 17.797], [-9.574, 9.663, 17.894], [-4.391, 6.484, 18.23], [-10.399, 12.485, 18.363], [-4.751, 10.851, 18.245], [1.273, 4.829, 18.252], [-7.376, 9.46, 19.708], [-1.354, 3.456, 19.652], [-1.734, 7.828, 19.655], [-7.749, 13.858, 19.758], [-4.567, 8.659, 20.074], [1.45, 2.662, 20.136], [-6.571, 6.648, 20.083], [-0.563, 0.656, 20.138], [-3.296, 5.394, 20.62], [-9.288, 11.38, 20.708], [-5.836, 11.928, 20.678], [0.188, 5.924, 20.656], [-4.295, 10.364, 22.345], [1.767, 4.357, 22.361], [-7.0, 9.054, 22.38], [-0.915, 3.041, 22.312], [-4.872, 6.96, 22.323], [1.174, 0.928, 22.377], [-2.178, 8.284, 22.286], [-8.156, 14.258, 22.411], [-9.303, 11.353, 24.067], [-3.238, 5.389, 23.943], [-5.895, 11.918, 24.06], [0.218, 5.978, 23.97]]}}], "notes_on_the_results": {"notes": ["in cell 1 the two interfaces together are rich in the semiconductor's anions, as the search could choose among a face's endings and add atoms; a real contact with fewer to draw on could have another barrier", "the search could add or remove atoms at the chemical potentials given, as if from a reservoir, and the interface energy includes what that gained; had the two crystals been their only source, with pure elements left over, the same cells would give 1.29 J/m², or less if those elements reacted in turn", "the calculated gap is 0.2 to 0.4 eV narrower than the measured one"]}, "run_times": ["structure search with the learned potential PET-MAD (178 atoms): 1,113 s on 16 vCPUs (AMD EPYC).", "r²SCAN relaxation in our DFT code (178 atoms): 496 s on 16 vCPUs (Intel Xeon).", "r²SCAN single point in our DFT code (178 atoms): 807 s on 60 vCPUs (Intel Xeon)."]}